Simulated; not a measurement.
{"series": "Core levels after a step on β-Si₃N₄(0001) with 6.0 NH₂ and 6.0 NH per nm²: a precursor of Si binds at N–H and loses H as H₂", "what_changes": "the rest of the precursor", "about": "These values are gathered from the members' own records, and the series may have further members that aren't given here. A pair of members is compared in the methods that have both. The methods disagree on it if two put it in opposite orders, each by more than any stated margin, and it's otherwise too close to tell if one is within that margin. Signs are counted likewise. A percentage is null where the mean size is within the margin. Agreement between methods doesn't show that they're right.", "quantities": [{"quantity": "Si 2p3/2 binding energy from the clean face's vacuum level, in eV", "methods_and_checks": ["Plane-wave PAW DFT in VASP 6.6.1, as the difference of total energies with and without a core hole, corrected on a surface for the hole's periodic images. Each functional takes the same structure, which r²SCAN+rVV10 in our DFT code relaxed, mostly from a learned potential's proposal. Each element's binding energies are tied to one measured line, so the functionals' agreement on their size shows little, and it's their changes between members that test them. The runs have a frozen core, and on our test molecules r²SCAN's 2p shifts of Al, Si, P and S were on average 6 to 7% larger than all-electron PySCF's, by up to 0.6 eV, and some metals' were off by as large a share or more. A small shift whose initial- and final-state parts nearly cancel can be off by a larger one. A member with unlike atoms of an element gives the sort that its note names. Unless the quantity names an element, that atom can be of another element from one member to the next, as the one that binds comes first. Outside metals each face has its own zero, its vacuum level, so a change of binding energy between faces includes that of their potentials, and spectra wouldn't show it as it stands. Members can differ in their site and coverage, and their own records have the known errors."], "members": [{"member": "SiH(NMe₂)₃", "note": "2p3/2 of Si in C6H18N3Si, bonded to 3 N, and to N of the surface; its sort is unchecked against measurements", "r²SCAN": 105.25, "HSE06": 105.27, "PBEsol": 105.11}, {"member": "SiH₃(NSi₂H₆)", "note": "2p3/2 of Si in H8NSi3, bonded to 2 H and N, and to N of the surface; its sort is unchecked against measurements", "r²SCAN": 105.37, "HSE06": 105.39, "PBEsol": 105.26}], "agreement": {"margin": 0.1, "all methods": {"on_each_member's_sign": {"agree": 2, "disagree": 0}, "on_each_pair's_order": {"agree": 1, "disagree": 0}}, "HSE06 against r²SCAN": {"on_each_member's_sign": {"agree": 2, "disagree": 0}, "on_each_pair's_order": {"agree": 1, "disagree": 0}, "mean_difference": 0.02, "mean_absolute_difference_as_percent_of_the_mean_size": 0.0, "mean_absolute_difference_in_changes_between_members_as_percent_of_their_mean_size": 0.0}, "PBEsol against r²SCAN": {"on_each_member's_sign": {"agree": 2, "disagree": 0}, "on_each_pair's_order": {"agree": 1, "disagree": 0}, "mean_difference": -0.125, "mean_absolute_difference_as_percent_of_the_mean_size": 0.1, "mean_absolute_difference_in_changes_between_members_as_percent_of_their_mean_size": 25.0}}}, {"quantity": "N 1s binding energy from the clean face's vacuum level, in eV", "methods_and_checks": ["Plane-wave PAW DFT in VASP 6.6.1, as the difference of total energies with and without a core hole, corrected on a surface for the hole's periodic images. Each functional takes the same structure, which r²SCAN+rVV10 in our DFT code relaxed, mostly from a learned potential's proposal. Each element's binding energies are tied to one measured line, so the functionals' agreement on their size shows little, and it's their changes between members that test them. The runs have a frozen core, and on our test molecules r²SCAN's 2p shifts of Al, Si, P and S were on average 6 to 7% larger than all-electron PySCF's, by up to 0.6 eV, and some metals' were off by as large a share or more. A small shift whose initial- and final-state parts nearly cancel can be off by a larger one. A member with unlike atoms of an element gives the sort that its note names. Unless the quantity names an element, that atom can be of another element from one member to the next, as the one that binds comes first. Outside metals each face has its own zero, its vacuum level, so a change of binding energy between faces includes that of their potentials, and spectra wouldn't show it as it stands. Members can differ in their site and coverage, and their own records have the known errors."], "members": [{"member": "SiH(NMe₂)₃", "note": "1s of N in C6H18N3Si, bonded to 2 C and Si; its sort is unchecked against measurements", "r²SCAN": 402.55, "HSE06": 402.57, "PBEsol": 402.67}, {"member": "SiH₃(NSi₂H₆)", "note": "1s of N in H8NSi3, bonded to 3 Si; its sort is unchecked against measurements", "r²SCAN": 402.26, "HSE06": 402.27, "PBEsol": 402.35}], "agreement": {"margin": 0.1, "all methods": {"on_each_member's_sign": {"agree": 2, "disagree": 0}, "on_each_pair's_order": {"agree": 1, "disagree": 0}}, "HSE06 against r²SCAN": {"on_each_member's_sign": {"agree": 2, "disagree": 0}, "on_each_pair's_order": {"agree": 1, "disagree": 0}, "mean_difference": 0.015, "mean_absolute_difference_as_percent_of_the_mean_size": 0.0, "mean_absolute_difference_in_changes_between_members_as_percent_of_their_mean_size": 3.4}, "PBEsol against r²SCAN": {"on_each_member's_sign": {"agree": 2, "disagree": 0}, "on_each_pair's_order": {"agree": 1, "disagree": 0}, "mean_difference": 0.105, "mean_absolute_difference_as_percent_of_the_mean_size": 0.0, "mean_absolute_difference_in_changes_between_members_as_percent_of_their_mean_size": 10.3}}}, {"quantity": "shift from the substrate's own line, of a surface atom that the species has changed, in eV", "methods_and_checks": ["Plane-wave PAW DFT in VASP 6.6.1, as the difference of total energies with and without a core hole, corrected on a surface for the hole's periodic images. Each functional takes the same structure, which r²SCAN+rVV10 in our DFT code relaxed, mostly from a learned potential's proposal. Each element's binding energies are tied to one measured line, so the functionals' agreement on their size shows little, and it's their changes between members that test them. The runs have a frozen core, and on our test molecules r²SCAN's 2p shifts of Al, Si, P and S were on average 6 to 7% larger than all-electron PySCF's, by up to 0.6 eV, and some metals' were off by as large a share or more. A small shift whose initial- and final-state parts nearly cancel can be off by a larger one. A member with unlike atoms of an element gives the sort that its note names. Unless the quantity names an element, that atom can be of another element from one member to the next, as the one that binds comes first. Outside metals each face has its own zero, its vacuum level, so a change of binding energy between faces includes that of their potentials, and spectra wouldn't show it as it stands. Members can differ in their site and coverage, and their own records have the known errors."], "members": [{"member": "SiH(NMe₂)₃", "note": "1s of surface N bonded to H and Si, and to Si of the species; its sort is unchecked against measurements", "r²SCAN": 0.82, "HSE06": 0.81, "PBEsol": 0.77}, {"member": "SiH₃(NSi₂H₆)", "note": "1s of surface N bonded to H and Si, and to Si of the species; its sort is unchecked against measurements", "r²SCAN": 1.04, "HSE06": 1.01, "PBEsol": 0.97}], "agreement": {"margin": 0.1, "all methods": {"on_each_member's_sign": {"agree": 2, "disagree": 0}, "on_each_pair's_order": {"agree": 1, "disagree": 0}}, "HSE06 against r²SCAN": {"on_each_member's_sign": {"agree": 2, "disagree": 0}, "on_each_pair's_order": {"agree": 1, "disagree": 0}, "mean_difference": -0.02, "mean_absolute_difference_as_percent_of_the_mean_size": 2.2, "mean_absolute_difference_in_changes_between_members_as_percent_of_their_mean_size": 9.1}, "PBEsol against r²SCAN": {"on_each_member's_sign": {"agree": 2, "disagree": 0}, "on_each_pair's_order": {"agree": 1, "disagree": 0}, "mean_difference": -0.06, "mean_absolute_difference_as_percent_of_the_mean_size": 6.5, "mean_absolute_difference_in_changes_between_members_as_percent_of_their_mean_size": 9.1}}}]}